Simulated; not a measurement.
{"formula": "Au", "space_group": "Fm-3m", "property": "dilute substitutional solute", "of": {"solute": "Ge"}, "method": {"name": "r²SCAN supercell, relaxed in a fixed cell and corrected for its strain", "program": "dft", "known_error": "In pure non-magnetic metals, plain r²SCAN missed 22 measured heats of solution by 0.13 eV on average and up to 0.5, 32 changes of volume by 0.6 Å³ and up to 3.8, with transition metals' the worst, and 18 bindings with a vacancy by 0.07 eV and up to 0.2, and all three heats at saturation were 0.3 to 0.7 eV too high."}, "notes": ["One atom of Ge took the place of one of Au in a supercell of 48 atoms that repeats every 10.1 Å, and the atoms were relaxed in the fixed cell.", "No site between the atoms was calculated. Each relaxation kept its starting symmetry, so a lower form with less would have been missed. Zero-point motion and the entropy of vibrations are left out.", "The values leave out spin–orbit coupling."], "values": {"replaces": "Au", "heat_of_solution_from_its_element_eV": 0.65, "heat_of_solution_at_saturation_eV": 0.65, "change_of_volume_Å3_per_solute_atom": 0.8, "strongest_binding_with_a_neighbouring_vacancy_eV": 0.13}, "structure": {"cell": {"a": 4.124}, "sites": [["Au", "4a", 0, 0, 0]], "relaxed_in": "r²SCAN", "starting_structure": "a measured one from the Crystallography Open Database"}, "ground_state": {"method": "r²SCAN", "program": "dft", "energy_above_hull_meV_per_atom": 0, "magnetic_order": "none"}, "notes_on_the_results": {"notes": ["Its heat of solution is 0.65 eV, counted from Ge (space group Fd-3m). None of the compounds of Ge that were calculated would form first, so the heat at saturation is the same. The higher that is, the less dissolves.", "Relaxing moves the nearest atoms: 12 Au by under 0.01 Å on average. By the cell's stress and the host's bulk modulus, each atom of Ge would swell the crystal by 0.8 Å³, or 5% of a mean atom's volume. No moment was put on the solute.", "Its binding energy with a vacancy of Au at 2.92 Å is 0.13 eV, so they attract. There the Ge moves 0.28 Å towards the empty site. That is counted from the solute and the vacancy in cells of their own, with every cell corrected for its strain."]}, "run_times": {"this_property": ["Choice of a supercell: 2 s on 16 vCPUs (AMD EPYC).", "r²SCAN single point, 3 runs (1 atom, 8,640 k-points): 40 to 45 s each on 4 vCPUs (AMD EPYC), summing to 2.2 min.", "r²SCAN single point, 3 runs (180 k-points): from 2.5 min (48 atoms) to 3.8 min (47 atoms) on 16 vCPUs (AMD EPYC), summing to 9.6 min.", "r²SCAN relaxation in a fixed cell, 6 runs (3×3×3 k-mesh): from 43 s (48 atoms, 3 steps) to 2.1 min (47 atoms, 5 steps) on 16 vCPUs (AMD EPYC), summing to 6.7 min.", "Together these used 4.5 vCPU-hours.", "Its runs, timed or not, include those on the perfect crystal, but not any shared ones behind its elements' energies and its competing phases."]}}